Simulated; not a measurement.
{"subject": "Diffusion of one Cl adatom on Ti(0001)", "series": ["Adatoms on Ti(0001), in which the adatom changes", "Cl adatoms on metals' close-packed faces, in which the substrate's metal changes"], "substrate": "The cell has Ti₆₄ and one adatom, in 11.60 × 11.60 Å at 60°, and is 22.2 Å high. It was cut from the hcp crystal (a = 2.901 Å in PBEsol, and r²SCAN+rVV10's c/a of 1.580), with close-packed rows along x, and its lowest 32 atoms are held. In PBEsol the slab's moments of over 0.3 μB are all parallel. The clean slab was relaxed in each semilocal method, also from one random shake, which found nothing lower by over 0.02 eV. No other reconstruction was tried, whatever the real face does.", "method": {"PBEsol": "Plane-wave PAW in the DFT code, with a cutoff of 420 eV (the middle of a smooth one), 3 × 3 k-points centred on Γ, Gaussian smearing of 0.15 eV extrapolated to zero, and a dipole correction. Spin is collinear, with a free moment. Each site and saddle is converged to 0.03 eV/Å on DFT's own forces, and each saddle's DFT curvature along its path is negative or nearly zero, unless a doubt says otherwise. Forces had an SCF tolerance of 1e-6 eV an atom, which is looser than the default. Each energy had the default, and the program's search for lower electronic states. In a magnetic slab that search keeps the order of the slab's moments.", "r²SCAN+rVV10": "Converged in the same way at its own lattice constant (+0.9%), with a cutoff of 450 eV. PBEsol's points didn't give its barriers, so it had a search of its own, from those paths.", "RPBE": "Converged in the same way at its own lattice constant (+2.3%), with a cutoff of 420 eV. PBEsol's points didn't give its barriers, so it had a search of its own, from those paths.", "search": "The learned potential PET-MAD-S v1.6.0 and then PET-OMAD-S v1.0.0, corrected to this case's 24 PBEsol points, proposed the structures. From 6 unlike places it found 2 sites and traced 2 paths between sites. Exchange with the surface's atoms isn't covered. Every energy here is DFT's, but which sites a saddle joins, and the stability of each point in other directions, rest on that corrected potential.", "left_out": "The energies have no zero-point or thermal part, and no spin–orbit coupling. The cell is neutral, and the surface has no defects but those named."}, "known_errors": ["Against 87 measured barriers on flat faces, mostly of metals, r²SCAN+rVV10's median error is 26% (0.08 eV), more often too high than too low, which misses our mark of 20%. Between cases that share an adatom or a substrate and differ by over 0.1 eV, it has the right order in 169 of 186 pairs, with a mean error of 47% of the mean difference. The measurements have errors too, and those of different laboratories sometimes differ severalfold. On the 67 that all three have, the median errors are 25% in r²SCAN+rVV10, 26% in PBEsol and 19% in RPBE.", "Against 26 measured adsorption energies of metal atoms, nearly all on metals, r²SCAN+rVV10's median error is 26% (0.53 eV; always guessing the measured median gives 15%), and it binds too strongly in 21. That misses our mark of 10%.", "A harder search from other starts, begun on another potential, was made for 24 random cases of this sort. It changed none of 31 barriers by over 0.03 eV, and 2 more had a value in only one of the searches. Rearranged structures are only met by chance, and it met one over 0.1 eV below the usual search's lowest in 1 of those cases. In one its lowest site was 1.6 eV (20%) higher.", "In 15 random cases on flat metals, two more layers with a finer k-mesh and more vacuum changed barriers by a mean of 0.01 eV (2% of their mean size) and at most 0.03 eV, and adsorption energies by a mean of 0.04 eV (1% or less of their mean size) and at most 0.14 eV. In 1 case the larger cell gave no barrier. In one more the two cells' lowest sites were unlike structures, 2.8 eV apart.", "In 11 random cases on flat metals, a wider cell changed barriers by a mean of 0.01 eV (3% of their mean size) and at most 0.07 eV, and adsorption energies by a mean of 0.04 eV (1% of their mean size) and at most 0.11 eV. In one more the two cells' lowest sites were unlike structures, 1.1 eV apart."], "meanings": "An adsorption energy is from the clean slab and the free atom, and is negative where the atom binds. A barrier for hopping is the highest saddle on the lowest route that was found from the adatom's lowest site to a copy of it, less that site's energy. A structure counts as rearranged, and not as a site, if an atom of the slab has left its place, or if the adatom lies over 2 Å below where it would touch the slab from above (by covalent radii).", "doubts": ["Some of these results are doubtful; see the notes after them."], "energies_eV": {"barrier for hopping, in the easiest direction": {"PBEsol": 0.116, "r²SCAN+rVV10": 0.263, "RPBE": 0.195}, "adsorption energy": {"PBEsol": -5.315, "r²SCAN+rVV10": -5.209, "RPBE": -4.62}}, "agreement_between_methods": ["The barrier for hopping spans 0.147 eV among these 3 methods, or 77% of their mean size.", "The adsorption energy spans 0.695 eV among these 3 methods, or 14% of their mean size.", "They agree on the sign of each energy that more than one of them gives."], "rates_per_second": {"about": "At 25, 100, 250 and 400 °C, for crossing one copy of that saddle from the site that its barrier counts from, by transition-state theory with no tunnelling or recrossing. Every method takes PBEsol's prefactors, which treat the adatom alone, on a held slab, as a quantum harmonic oscillator. The prefactors haven't been checked against measurements, and an error of 0.1 eV in a barrier changes a rate 49-fold at 25 °C and 5.6-fold at 400 °C.", "hopping, in the easiest direction": {"prefactor": "3.5e12, 3.5e12, 3.5e12, 3.5e12 (from vibrations of 4.0, 4.0 and 7.0 THz at the site, and 4.5 and 7.2 THz across the saddle)", "note": "The barrier is under 3 kT from 250 °C in PBEsol. The motion is then no longer by separate hops, and the rate is only a scale.", "PBEsol": "3.8e10, 9.5e10, 2.7e11, 4.7e11", "r²SCAN+rVV10": "1.3e8, 9.8e8, 1.0e10, 3.7e10", "RPBE": "1.8e9, 8.1e9, 4.6e10, 1.2e11", "fastest_over_slowest": "3.1e2, 97, 26, 13"}}, "routes_in_PBEsol": {"barrier for hopping, in the easiest direction": "Routes of this height span the whole plane. On the corrected potential one of them has 2 moves, of 1.7 and 1.7 Å, and advances by (1.4, 2.5) Å."}, "sites_and_saddles_in_PBEsol": {"lowest site": {"place": "an fcc hollow (above no atom of the second layer)", "nearest_neighbours_A": "3 Ti at 2.47", "height_over_the_clean_slab's_outermost_atom_A": 1.78, "most_displaced_atom_of_the_slab": "Ti, by 0.10 Å", "adatom's_Hirshfeld_moment_muB_along_the_top_layer's": 0.02, "change_in_the_work_function_eV": -0.05, "atoms_around_the_adatom_A": "Cl 0.00 0.00 0.00; Ti 0.00 -1.76 -1.73; Ti 1.53 0.88 -1.73; Ti -1.53 0.88 -1.73; Ti 0.00 3.40 -1.80; Ti -2.95 -1.70 -1.80; Ti 2.95 -1.70 -1.80"}, "saddle of the hop": {"energy_over_the_lowest_site_eV": 0.116, "place": "an hcp hollow (above an atom of the second layer)", "nearest_neighbours_A": "1 Ti at 2.45, 1 Ti at 2.46, 1 Ti at 2.52", "height_over_the_clean_slab's_outermost_atom_A": 1.88, "most_displaced_atom_of_the_slab": "Ti, by 0.18 Å", "adatom's_Hirshfeld_moment_muB_along_the_top_layer's": 0.02, "change_in_the_work_function_eV": -0.06, "adatom's_rough_share_of_the_motion_along_the_path": 0.62, "atoms_around_the_adatom_A": "Cl 0.00 0.00 0.00; Ti 1.30 -1.02 -1.81; Ti -0.23 1.63 -1.82; Ti -1.60 -0.93 -1.71; Ti 2.79 1.61 -1.92; Ti -0.17 -0.10 -3.93; Ti -0.14 -3.43 -1.97; Ti -3.04 1.60 -1.97"}}, "in_the_other_searches": {"r²SCAN+rVV10": {"lowest site": {"place": "an fcc hollow (above no atom of the second layer)", "nearest_neighbours_A": "3 Ti at 2.50", "size_of_the_adatom's_moment_muB": 0.15}, "saddle of the easiest hop": {"place": "a bridge", "nearest_neighbours_A": "2 Ti at 2.45, 1 Ti at 2.93", "size_of_the_adatom's_moment_muB": 0.13}}, "RPBE": {"lowest site": {"place": "an fcc hollow (above no atom of the second layer)", "nearest_neighbours_A": "3 Ti at 2.54", "size_of_the_adatom's_moment_muB": 0.09}, "saddle of the easiest hop": {"place": "a bridge", "nearest_neighbours_A": "2 Ti at 2.47", "size_of_the_adatom's_moment_muB": 0.06}}}, "clean_surface": {"work_function_eV": {"PBEsol": 4.47, "r²SCAN+rVV10": 4.04, "RPBE": 4.0}, "top_layer's_d_band_centre_from_the_Fermi_level_eV": {"PBEsol": {"Ti": 1.05}}, "largest_Hirshfeld_moment_of_an_atom_muB": {"PBEsol": 0.77, "r²SCAN+rVV10": 1.68, "RPBE": 1.19}}, "free_atom": {"moment_muB": {"PBEsol": 1.0, "r²SCAN+rVV10": 1.0, "RPBE": 1.0}}, "notes_on_the_results": {"doubts": ["For the lowest site, saddle of the hop and clean slab, the program warned in PBEsol that it couldn't confirm the electronic state as the lowest."]}, "run_times": ["r²SCAN+rVV10 relaxation of a bulk metal in the DFT code (2 atoms): 12 s on 8 vCPUs (AMD EPYC).", "r²SCAN+rVV10 relaxation of a clean slab (64 atoms): 1,138 s on 16 vCPUs (AMD EPYC).", "PBEsol relaxation of a bulk metal in the DFT code (2 atoms): 9 s on 8 vCPUs (AMD EPYC).", "PBEsol relaxation of a clean slab, 2 runs (64 atoms): 132 to 874 s each on 16 vCPUs (AMD EPYC).", "search for sites and paths on the learned potential PET-MAD-S v1.6.0 (65 atoms): 114 s on 8 vCPUs (AMD EPYC).", "PBEsol single points that steer the search in the DFT code, 4 runs (65 atoms): 102 to 345 s each on 16 vCPUs (AMD EPYC, Intel Xeon 6975P-C).", "search for sites and paths on the learned potential PET-OMAD-S v1.0.0, corrected to the DFT points so far, 10 runs (65 atoms): 52 to 162 s each on 8 vCPUs (AMD EPYC, Intel Xeon).", "PBEsol points that settle a minimum, and its search for lower states, in the DFT code, 2 runs (65 atoms): 1,450 to 1,909 s each on 16 vCPUs (AMD EPYC).", "PBEsol points that settle a saddle, and its search for lower states, in the DFT code, 2 runs (65 atoms): 464 to 2,358 s each on 16 vCPUs (Intel Xeon).", "PBEsol single point of a clean slab, with the search for lower states, in the DFT code (64 atoms): 888 s on 16 vCPUs (AMD EPYC).", "PBEsol states of a free atom in the DFT code (1 atoms): 29 s on 8 vCPUs (AMD EPYC).", "PBEsol single points for the adatom's vibrations in the DFT code, 2 runs (65 atoms): 434 to 564 s each on 16 vCPUs (Intel Xeon).", "r²SCAN+rVV10 single point of a clean slab, with the search for lower states, in the DFT code (64 atoms): 332 s on 16 vCPUs (AMD EPYC).", "r²SCAN+rVV10 states of a free atom in the DFT code (1 atoms): 175 s on 8 vCPUs (AMD EPYC).", "r²SCAN+rVV10 points that settle a minimum, and its search for lower states, in the DFT code, 2 runs (65 atoms): 592 to 1,675 s each on 16 vCPUs (Intel Xeon).", "r²SCAN+rVV10 points that settle a saddle, and its search for lower states, in the DFT code, 2 runs (65 atoms): 464 to 889 s each on 16 vCPUs (AMD EPYC 9755, Intel Xeon).", "r²SCAN+rVV10 single points that steer the search in the DFT code (65 atoms): 196 s on 16 vCPUs (AMD EPYC).", "RPBE relaxation of a bulk metal in the DFT code (2 atoms): 9 s on 8 vCPUs (AMD EPYC).", "RPBE relaxation of a clean slab, 2 runs (64 atoms): 93 to 278 s each on 16 vCPUs (AMD EPYC).", "RPBE single point of a clean slab, with the search for lower states, in the DFT code (64 atoms): 273 s on 16 vCPUs (AMD EPYC).", "RPBE states of a free atom in the DFT code (1 atoms): 31 s on 8 vCPUs (AMD EPYC).", "RPBE points that settle a minimum, and its search for lower states, in the DFT code, 2 runs (65 atoms): 353 to 2,597 s each on 16 vCPUs (AMD EPYC, Intel Xeon).", "RPBE points that settle a saddle, and its search for lower states, in the DFT code, 2 runs (65 atoms): 526 to 1,322 s each on 16 vCPUs (Intel Xeon).", "RPBE single points that steer the search in the DFT code (65 atoms): 214 s on 16 vCPUs (Intel Xeon)."]}